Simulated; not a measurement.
{"formula": "Pb2O3", "space_group": "P2_1/c", "property": "core-level binding energy in X-ray photoemission", "of": {"line": "Pb 4f7/2"}, "method": {"name": "HSE06 without the valence electrons' spin–orbit coupling, with a core electron taken out of one atom in a supercell of 40 atoms, and the valence electrons relaxed (ΔSCF)", "program": "dft", "known_error": "In our tests without moments, this calculation in HSE06 put 15 measured lines of elements past Ti too low by 0.4 to 2.8 eV, so only differences between one element's crystals should be set against measurements."}, "notes": ["The hole leaves the supercell charged. The DFT code adds 0.37 eV for its periodic images, with the electrons' permittivity of 6.4 to 6.7 that it gives in r²SCAN.", "Counted from the valence band's top, an energy tells as much of that top as of the atom's charge, and a spectrum that is counted from the Fermi level would lie higher.", "The sites of Pb are numbered as the structure lists them, and a value without a site is the mean over its atoms.", "The energies are the calculation's own, with no measured line to set their scale. In the supercell, the DFT code's search for a lower state of the electrons was off. Satellites, vibrations and surfaces are left out.", "The remaining notes are on the crystal's structure and ground state.", "The gap in r²SCAN is typically 20 to 30% too narrow, by our tests."], "caution": "The crystal's structure or ground state is in some doubt; see the notes after the results.", "structure": {"cell": {"a": 7.601, "b": 5.673, "c": 7.879, "beta": 113.02}, "sites": [["Pb", "4e", 0.0871, 0.2457, 0.1165], ["Pb", "4e", 0.3876, 0.7423, 0.8499], ["O", "4e", 0.0629, 0.0697, 0.3584], ["O", "4e", 0.1907, 0.5899, 0.551], ["O", "4e", 0.3677, 0.1272, 0.7621]], "relaxed_in": "r²SCAN", "starting_structure": "a calculated one from the Materials Project"}, "values": {"binding_energy_from_the_valence_band_top_eV": 134.72, "binding_energy_from_the_valence_band_top_by_site_eV": {"Pb1": 134.66, "Pb2": 134.79}, "counted_from": "the valence band's top"}, "ground_state": {"method": "r²SCAN", "program": "dft", "energy_above_hull_meV_per_atom": 9, "magnetic_order": "none"}, "notes_on_the_results": {"notes": ["The same calculation in plain r²SCAN gives a mean of 136.25 eV. Part of that difference is the core's own, and alike in all of the element's crystals.", "The remaining notes are on the crystal's structure and ground state.", "Learned potentials relaxed some other structures of this formula and put them higher, and DFT didn't calculate them, so one may still be lower."]}, "run_times": {"this_property": ["HSE06 single point (20 atoms, 32 k-points): 25 s on 16 vCPUs (AMD EPYC).", "r²SCAN DFPT permittivity and Born charges with their ground state (20 atoms, 60 k-points, further k-points of its own for the field's response): 40 s on 16 vCPUs (AMD EPYC).", "pydefect, image-charge correction: 2 s on 4 vCPUs (AMD EPYC).", "HSE06 ΔSCF core-level binding energy from a ground state and a spin-polarised core-hole run, 2 runs (40 atoms, 16 k-points): 14 to 17 min each on 32 vCPUs (AMD EPYC).", "r²SCAN single point (20 atoms, 32 k-points): 7 s on 4 vCPUs (AMD EPYC).", "r²SCAN ΔSCF core-level binding energy from a ground state and a spin-polarised core-hole run, 2 runs (40 atoms, 16 k-points): 59 to 72 s each on 16 vCPUs (AMD EPYC).", "Together these used 17 vCPU-hours."]}}